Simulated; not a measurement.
{"formula": "Y2PtGe2", "space_group": "P4/mbm", "property": "band gap", "method": {"name": "HSE06, without phonons or spin–orbit coupling", "program": "dft", "known_error": "In our tests HSE06 closed several narrow gaps, of up to 0.3 eV, and an optical one of 0.75 eV. A zero can also be false where the real crystal has a lower symmetry."}, "structure": {"cell": {"a": 6.709, "c": 4.484}, "sites": [["Y", "4g", 0.1734, 0.6734, 0], ["Pt", "2b", 0, 0, 0.5], ["Ge", "4h", 0.3632, 0.8632, 0.5]], "relaxed_in": "r²SCAN", "starting_structure": "a calculated one from the Alexandria database"}, "values": {"band_gap_eV": 0.0, "band_gap_with_spin_orbit_eV": null}, "ground_state": {"method": "r²SCAN", "program": "dft", "energy_above_hull_meV_per_atom": 88, "band_gap_eV": 0.0, "band_gap_with_spin_orbit_eV": 0.0, "magnetic_order": "none"}, "notes_on_the_results": {"notes": ["HSE06 with spin–orbit coupling wasn't run, since so plain a metal would have no gap with it either.", "The remaining notes are on the crystal's structure and ground state.", "Another structure of this formula, one from Alexandria in space group C2/m, lies 68 meV per atom below the crystal."]}, "run_times": {"this_property": ["HSE06 single point with band energies (10 atoms, 64 k-points, bands at 5 k-points): 34 s on 16 vCPUs (Intel Xeon)."]}}